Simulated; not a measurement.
{"formula": "LiCdPO4", "space_group": "Pna2_1", "property": "electric field gradients and quadrupole couplings", "method": {"name": "r²SCAN", "program": "dft", "known_error": "In our tests on 74 crystals, 83 quadrupole couplings of various elements lay typically 10% from the measured ones, and within 25% four times in five, though small ones can be far off."}, "notes": ["The gradients are for atoms at rest. Vzz is the tensor's principal value of largest size. A coupling is the size of eQVzz/h, for the isotope's tabulated quadrupole moment Q (Stone, IAEA, INDC(NDS)-0833, 2021). A site's number counts its element's sites in the structure's order.", "The remaining notes are on the crystal's structure and ground state.", "The gap in r²SCAN is typically 20 to 30% too narrow, by our tests."], "caution": "Some of these results are doubtful; see the notes after them.", "values": {"sites": {"Li": {"Vzz_1e21_V_per_m2": 0.051, "asymmetry": 0.82, "Vzz_axis": "at 69° to its shortest bond (to O)", "isotope": "7Li", "quadrupole_coupling_size_MHz": 0.049, "highest_NQR_line_MHz": 0.027}, "Cd": {"Vzz_1e21_V_per_m2": 6.8, "asymmetry": 0.42}, "P": {"Vzz_1e21_V_per_m2": -1.82, "asymmetry": 0.4}, "O1": {"Vzz_1e21_V_per_m2": 8.32, "asymmetry": 0.42, "isotope": "17O", "quadrupole_coupling_size_MHz": 5.15, "highest_NQR_line_MHz": 1.5}, "O2": {"Vzz_1e21_V_per_m2": 8.22, "asymmetry": 0.43, "isotope": "17O", "quadrupole_coupling_size_MHz": 5.09, "highest_NQR_line_MHz": 1.48}, "O3": {"Vzz_1e21_V_per_m2": 8.51, "asymmetry": 0.39, "isotope": "17O", "quadrupole_coupling_size_MHz": 5.27, "highest_NQR_line_MHz": 1.54}, "O4": {"Vzz_1e21_V_per_m2": 8.65, "asymmetry": 0.37, "isotope": "17O", "quadrupole_coupling_size_MHz": 5.36, "highest_NQR_line_MHz": 1.57}}}, "structure": {"cell": {"a": 10.711, "b": 4.8, "c": 6.305}, "sites": [["Li", "4a", 0.0066, 0.0278, 0], ["Cd", "4a", 0.2166, 0.5489, 0.2638], ["P", "4a", 0.0874, 0.6082, 0.7682], ["O", "4a", 0.0462, 0.2706, 0.2658], ["O", "4a", 0.0917, 0.291, 0.7742], ["O", "4a", 0.1541, 0.7445, 0.9621], ["O", "4a", 0.1542, 0.7349, 0.5707]], "relaxed_in": "r²SCAN", "starting_structure": "a measured one from the Crystallography Open Database"}, "ground_state": {"method": "r²SCAN", "program": "dft", "energy_above_hull_meV_per_atom": 0, "magnetic_order": "none"}, "notes_on_the_results": {"notes": ["Where the asymmetry is near 1, Vzz's sign and axis say little."]}, "run_times": {"this_property": ["r²SCAN single point with electric field gradients (28 atoms, 120 k-points): 13 s on 16 vCPUs (AMD EPYC)."]}}